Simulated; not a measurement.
{"formula": "ZnZrF6", "space_group": "R-3", "property": "lattice thermal conductivity", "of": {"temperature_K": 600}, "method": {"name": "the phonons' Boltzmann equation with three-phonon, four-phonon and isotope scattering, and wave-like tunnelling between branches, on forces from r²SCAN", "program": "The DFT code, phono3py 4.13 and FourPhonon 1.3, with our own scripts for the force constants", "known_error": "In our tests near 300 K, some in PBEsol, crystals that were too anharmonic for this method or had imaginary modes came out at 0.3 to 4 times the measured value."}, "notes": ["The crystal is taken as perfectly ordered, and any mixing of its elements on one kind of site, as in a solid solution, would usually lower the conductivity, and greatly if their masses differ widely.", "Wavevectors q are in the reciprocal axes of the conventional cell.", "The remaining notes are on the crystal's structure and ground state.", "The gap of a halide in r²SCAN is typically 25 to 35% too narrow, by our tests."], "caution": "Some of these results are doubtful; see the notes after them.", "structure": {"cell": {"a": 5.379, "c": 14.042}, "sites": [["Zn", "3a", 0, 0, 0], ["Zr", "3b", 0, 0, 0.5], ["F", "18f", 0.0004, 0.4009, 0.7503]], "relaxed_in": "r²SCAN", "starting_structure": "a calculated one from the Open Quantum Materials Database"}, "values": {"conductivity_W_per_m_K": null}, "ground_state": {"method": "r²SCAN", "program": "dft", "energy_above_hull_meV_per_atom": 15, "magnetic_order": "none"}, "notes_on_the_results": {"notes": ["The conductivity isn't settled, since in displacements as large as thermal motion's at 600 K the cubic forces are 30.1% of the harmonic ones, and we trust force constants of the lattice at rest only up to 30%. The fitted force constants give no imaginary phonon.", "Its phonons' widths are on average 11.3% of their frequencies, where we trust this perturbation theory only up to 8%. The solution itself came to 1.58 W/(m K), as a mean over directions. That and the figures below may be far off, and count as no values. In our tests, crystals that were too anharmonic mostly came out at 0.4 to 0.9 times their measured conductivities, but CuI at 4 times. The force constants were fitted to the forces in 170 randomly displaced supercells, with Born charges found by perturbation theory with r²SCAN.", "By direction, the solution came to 1.46 W/(m K) in the plane of a and b, and 1.83 along c.", "The heat capacity is 2.70 MJ/(m³ K). In displacements as large as classical thermal motion's, the cubic forces are 30% of the harmonic ones. The strongest bonds set that figure, which says little of a loosely held atom. Over all the modes, most of which carry little heat, the phonons' widths are on average 11.3% of their frequencies. Four-phonon collisions make 31% of the scattering of those that carry the heat.", "Half of the heat is carried by phonons below 61 cm⁻¹, and nine tenths below 210, in a spectrum that reaches 648 and whose widest gap runs from 322 to 456. Half is carried by free paths of over 2.8 nm, in modes that hold 3.1% of the heat capacity. Half is carried by phonons that are faster than 2.3 km/s, and half by those that live longer than 1.2 ps. These medians follow whichever modes still carry the heat, so more scattering can raise them.", "By frequency, in steps of 50 cm⁻¹ from zero, the shares of the heat are 37, 39, 8, 5, 5 and 3%, with 3% above 300. By branch, counted from the lowest at each wavevector, the first 6 carry 32, 27, 17, 2, 2 and 2%, and the other 18 together 19%.", "These are the 8 modes with the largest shares of the heat on this mesh of 1,089 wavevectors, each with its number of equivalent wavevectors, its frequency, speed and lifetime, and their joint share: branch 1 at q = (1/11, 0, 0), ×6, 14 cm⁻¹, 2.9 km/s, 11 ps, 3.0%; branch 2 at q = (1/11, 0, 0), ×6, 17 cm⁻¹, 3.0 km/s, 9.8 ps, 2.9%; branch 3 at q = (1/11, 0, 0), ×6, 23 cm⁻¹, 4.1 km/s, 4.3 ps, 2.4%; branch 2 at q = (0, 1/11, 1/3), ×6, 25 cm⁻¹, 3.0 km/s, 7.4 ps, 2.3%; branch 3 at q = (0, 0, 1/3), ×2, 33 cm⁻¹, 4.0 km/s, 6.2 ps, 1.6%; branch 1 at q = (0, 1/11, 1/3), ×6, 21 cm⁻¹, 2.2 km/s, 7.8 ps, 1.3%; branch 1 at q = (1/11, 0, 1/3), ×6, 19 cm⁻¹, 1.9 km/s, 9.5 ps, 1.1%; branch 3 at q = (1/11, 0, 1/3), ×6, 39 cm⁻¹, 3.6 km/s, 2.2 ps, 1.0%. The modes nearest Γ also stand for the longer waves that the mesh misses, so their shares, and those of the lowest frequencies, depend on the mesh. The four-phonon rates are sampled at random, so the lifetime and share of a mode that is scattered mostly that way can be far off.", "It would be 31% higher without four-phonon scattering, the same with one isotope of each element, and 1% lower by relaxation times, which treat every collision as resisting the flow. Tunnelling between modes gives 38% of it, or 0.61 W/(m K), which is left out of the shares of the heat above. Our own correction for the longest sound waves, which phono3py's mesh samples poorly, gives 5% of the conductivity. In grains of 100 nm, whose walls scatter every phonon, it is 1.52 W/(m K), or 96% as much. That includes 0.61 W/(m K) of tunnelling, which was calculated again with the walls' scattering added to the modes' widths. Of the heat in those grains, tunnelling aside, half is carried below 63 cm⁻¹ and nine tenths below 215, and the lowest three branches carry 74%. With tunnelling, the conductivity within such a grain is 1.41 W/(m K) along a, 1.41 along b and 1.73 along c. Tunnelling isn't calculated again for the mean values without four-phonon scattering and with one isotope of each element, but is held at 0.61 W/(m K).", "By the fitted force constants, the lowest optical mode at Γ is 88 cm⁻¹, with 100% of its kinetic energy on F; and the lowest mode of the waves that double the cell, at q = (0, 1/2, 1), is 49 cm⁻¹, with 36% of its kinetic energy on Zr, 34% on F and 30% on Zn. A mode can be low because its atoms are heavy, so these shares needn't show which atom is held most loosely.", "At 600 K its phonons are strongly damped. Heat then also shifts their frequencies, which is left out, and can change the value by a third or more.", "A separate calculation of its harmonic spectrum, by frozen waves, found no imaginary mode at its own wavevectors."]}, "run_times": {"this_property": ["Drawing of randomly displaced supercells: 2 s on 4 vCPUs (Intel Xeon).", "r²SCAN single point, 172 runs: from 6 s (24 atoms, 9 k-points) to 26 s (40 atoms, 9 k-points) on 4 vCPUs (Intel Xeon), summing to 39 min.", "r²SCAN single point, 2 runs (40 atoms, 12 k-points): 10 s each on 16 vCPUs (Intel Xeon).", "r²SCAN DFPT permittivity and Born charges with their ground state (8 atoms, 98 k-points, further k-points of its own for the field's response): 5 s on 16 vCPUs (Intel Xeon).", "phono3py and FourPhonon, phonon Boltzmann transport with three-phonon scattering and randomly sampled four-phonon processes, after a fit of force constants to given forces (8 atoms, 1,089 three-phonon q-points): 3.0 min on 16 vCPUs (Intel Xeon).", "Together these used 3.5 vCPU-hours."]}}